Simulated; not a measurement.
{"formula": "Co2B", "space_group": "I4/mcm", "property": "dilute substitutional solute", "of": {"solute": "As"}, "method": {"name": "r²SCAN supercell, relaxed in a fixed cell and corrected for its strain", "program": "dft", "known_error": "In pure non-magnetic metals, plain r²SCAN missed 22 measured heats of solution by 0.13 eV on average and up to 0.5, 32 changes of volume by 0.6 Å³ and up to 3.8, with transition metals' the worst, and 18 bindings with a vacancy by 0.07 eV and up to 0.2, and all three heats at saturation were 0.3 to 0.7 eV too high; no compound was checked; no magnet was checked in this functional."}, "notes": ["One atom of As took the place of one of B or Co in a ferromagnetic supercell of 96 atoms that repeats every 9.8 Å, and the atoms were relaxed in the fixed cell. Each of two unlike sites was calculated.", "No site between the atoms was calculated. Each relaxation kept its starting symmetry, so a lower form with less would have been missed. Zero-point motion and the entropy of vibrations are left out.", "The remaining notes are on the crystal's structure and ground state.", "r²SCAN puts the magnetic metals Cr, Fe and Co too low in energy beside many of their compounds, so one that has been made can seem unstable, most of all where that element is among its competing phases.", "r²SCAN can give a metal moments that are too large, or that the real one lacks, and can choose the wrong order."], "caution": "Some of these results are doubtful; see the notes after them.", "structure": {"cell": {"a": 4.92, "c": 4.26}, "sites": [["Co", "8h", 0.1689, 0.6689, 0], ["B", "4a", 0, 0, 0.25]], "relaxed_in": "r²SCAN", "starting_structure": "a measured one from the Crystallography Open Database"}, "values": {"replaces": "B", "heat_of_solution_from_its_element_eV": 1.9, "chemical_potential_of_the_replaced_atom_for_that_heat_from_its_element_eV": -0.57, "heat_of_solution_at_saturation_eV": 2.32, "change_of_volume_Å3_per_solute_atom": 10.5}, "ground_state": {"method": "r²SCAN", "program": "dft", "energy_above_hull_meV_per_atom": 9, "magnetic_order": "ferromagnetic"}, "notes_on_the_results": {"notes": ["Its heat of solution on B is 1.90 eV, counted from black As (space group Cmce, not its usual form). That is for the growth of the host that favours the solute most, with a chemical potential, counted from the element at 0 K, of −0.57 eV for B, in equilibrium with elemental Co. It would be 2.14 eV on Co, in the growth that favours each. At saturation the heat on B is 2.32 eV, with chemical potentials, counted from the elements at 0 K, of −0.42 eV for As and −0.57 eV for B, in equilibrium with elemental Co and solid CoAs₂ from the Materials Project. The higher that is, the less dissolves.", "Relaxing moves the nearest atoms: 8 Co by 0.13 Å outwards on average; 2 B by 0.16 Å outwards on average. By the cell's stress and the host's bulk modulus, each atom of As would swell the crystal by 10.5 Å³, or 122% of a mean atom's volume. For the fixed cell's strain, 0.08 eV has been taken off its energy there. For so large a misfit, larger cells changed the heats by up to 0.2 eV in our tests. The As has next to no moment. It changes the crystal's net moment by −1.19 μB."]}, "run_times": {"this_property": ["Choice of a supercell: 2 s on 16 vCPUs (Intel Xeon).", "r²SCAN single point, 4 runs (spin-polarised): from 36 s (6 atoms, 3,200 k-points) to 8.7 min (96 atoms, 200 k-points) on 16 vCPUs (AMD EPYC), summing to 11 min.", "r²SCAN single point (96 atoms, 200 k-points, spin-polarised): 8.9 min on 32 vCPUs (AMD EPYC).", "r²SCAN relaxation in a fixed cell, 4 runs (96 atoms, 16 k-points, spin-polarised): from 1.7 min (4 steps) to 3.6 min (6 steps) on 16 vCPUs, summing to 9.5 min.", "Together these used 10 vCPU-hours.", "Its runs, timed or not, include those on the perfect crystal, but not any shared ones behind its elements' energies and its competing phases."]}}